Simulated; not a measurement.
{"formula": "Au4Si", "space_group": "C222_1", "property": "band gap", "method": {"name": "HSE06, without phonons or spin–orbit coupling, but for the values that name the coupling", "program": "dft", "known_error": "In our tests HSE06 closed several narrow gaps, of up to 0.3 eV, and an optical one of 0.75 eV. A zero can also be false where the real crystal has a lower symmetry."}, "values": {"band_gap_eV": 0.0, "band_gap_with_spin_orbit_eV": 0.0}, "structure": {"cell": {"a": 5.979, "b": 7.811, "c": 7.854}, "sites": [["Au", "8c", 0.2132, 0.1803, 0.0077], ["Au", "8c", 0.2271, 0.0005, 0.3218], ["Si", "4b", 0, 0.726, 0.25]], "relaxed_in": "r²SCAN", "starting_structure": "a calculated one from the Open Quantum Materials Database"}, "ground_state": {"method": "r²SCAN", "program": "dft", "energy_above_hull_meV_per_atom": 0, "band_gap_eV": 0.0, "band_gap_with_spin_orbit_eV": 0.0, "magnetic_order": "none"}, "notes_on_the_results": {"notes": ["When HSE06 is made self-consistent with spin–orbit coupling, there is still no gap."]}, "run_times": {"this_property": ["HSE06 single point with band energies (10 atoms, 108 k-points, bands at 5 k-points): 58 s on 16 vCPUs (Intel Xeon).", "r²SCAN+SOC single point with band energies (10 atoms, 144 k-points, with a search for the band edges over many further k-points): 73 s on 16 vCPUs (Intel Xeon).", "HSE06+SOC single point with band energies (10 atoms, 108 k-points, bands at 4 k-points): 9.1 min on 32 vCPUs (Intel Xeon).", "Together these used 5.4 vCPU-hours."]}}